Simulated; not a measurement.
{"formula": "BaAgGaSn2", "space_group": "I-4m2", "property": "Mössbauer parameters", "of": {"nucleus": "119Sn"}, "method": {"name": "r²SCAN", "program": "dft", "known_error": "In our tests its isomer shifts missed 27 measured ones by 0.12 mm/s on average, and its splittings were typically a quarter off, and too large for tin(II)."}, "notes": ["The parameters are for atoms at rest. Velocities are for the γ ray of 23.87 keV. The splitting has the sign of eQVzz, for the excited level's tabulated quadrupole moment Q of −132 mb (Stone, IAEA, INDC(NDS)-0833, 2021).", "The isomer shift is against CaSnO₃ or SnO₂, from the density at the nucleus by a straight line that is fitted to the measured shifts of 27 sites. How well it ranks similar crystals hasn't been tested.", "Spin–orbit coupling is left out, which can move the gradients at and beside Sn. In our tests it moved some heavy elements' by next to nothing, and Bi's in Bi₂Se₃ by over half."], "structure": {"cell": {"a": 4.905, "c": 11.337}, "sites": [["Ba", "2a", 0, 0, 0], ["Ag", "2c", 0, 0.5, 0.25], ["Ga", "2d", 0, 0.5, 0.75], ["Sn", "4e", 0, 0, 0.3735]], "relaxed_in": "r²SCAN", "starting_structure": "a calculated one from the Alexandria database"}, "values": {"sites": {"Sn": {"isomer_shift_mm_per_s": 1.98, "quadrupole_splitting_mm_per_s": 1.07, "Vzz_1e21_V_per_m2": -12.9, "asymmetry": 0.05, "Vzz_axis": "at right angles to c"}}}, "ground_state": {"method": "r²SCAN", "program": "dft", "energy_above_hull_meV_per_atom": 31, "magnetic_order": "none"}, "notes_on_the_results": {"notes": ["By Löwdin's projections, Sn's valence shell holds 1.35 s and 2.87 p electrons, of which the p orbital along the axis of Vzz holds 1.15 electrons, and the two across it 0.86 each on average. These counts move charge from anions to cations, so they compare only between sites with like neighbours, and to about 0.03 electron. In our tests such counts followed large changes of a gradient, but not always those of about 10%. In a few test crystals an s electron was worth about +3.6 mm/s of shift, and a p electron −0.4."]}, "run_times": {"this_property": ["r²SCAN single point with electric field gradients (5 atoms, 3,200 k-points): 18 s on 16 vCPUs (AMD EPYC).", "r²SCAN single point with electric field gradients (5 atoms, 1,600 k-points): 33 s on 4 vCPUs (AMD EPYC).", "r²SCAN single point (5 atoms, 600 k-points): 21 s on 4 vCPUs (AMD EPYC).", "Together these used 8.4 vCPU-minutes."]}}